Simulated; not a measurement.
{"formula": "Fr2PuBr6", "space_group": "P-3m1", "property": "refractive index and optical absorption", "method": {"name": "r²SCAN+rVV10 by independent particles, moved to HSE06's gap, without excitons, local fields, phonons or spin–orbit coupling", "program": "dft", "known_error": "We have no test on magnets, and in our tests on 54 other crystals with direct gaps over 1.2 eV, it missed the refractive index measured below the gap by 3% on average."}, "notes": ["In a magnet one shift for all transitions is crude, and those within an ion's own shell, which colour many such crystals, are missing. With Pu, spin–orbit coupling could lower the edge by anything from almost nothing to about 1.2 eV, and no value from this spectrum is corrected for that. If p, d or f levels of Pu form a band edge, spin–orbit coupling mixes them, which can brighten a weak or forbidden transition, though not one that parity forbids, and can shrink the spread between polarisations. r²SCAN+rVV10 misplaces the f levels of Pu, so the transitions from or to them are unreliable.", "Spin–orbit coupling, which is left out, splits a partly filled f shell, and may change the gap and this spectrum markedly.", "The onsets share the error of HSE06's gap. We have no test on such magnets, and in our tests on four magnetic dioxides of actinides HSE06 missed the measured gap by 0.3 eV on average.", "The remaining notes are on the crystal's structure and ground state.", "Nearly all the compounds of Fr from which the hull is built are copies of like elements' compounds, so a missing competing phase is likelier than usual.", "A partly filled 5f shell has several states in r²SCAN, and a calculation can end in one that is up to 0.1 eV per atom above the lowest, with another gap and another ranking of the magnetic orders.", "r²SCAN puts the filled 5f levels of plutonium too high and the empty ones too low, so the real gap may be much wider than r²SCAN's, as it was by 1.5 to 2 eV in our tests of three dioxides.", "r²SCAN+rVV10 can choose the wrong magnetic order, or give one to a crystal that really has none."], "caution": "Some of these results are doubtful; see the notes after them.", "values": {"refractive_index_at_long_wavelengths": 1.91, "electronic_permittivity": 3.65, "refractive_index_at_589_nm": 2.04, "refractive_index_at_589_nm_by_polarisation": {"across c": 2.01, "along c": 2.09}, "birefringence_at_long_wavelengths": 0.01, "birefringence_at_589_nm": 0.093, "abbe_number": null, "onset_of_direct_absorption_at_1_per_μm_eV": 2.19, "onset_above_band_gap_eV": 0.02, "onset_of_direct_absorption_at_10_per_μm_eV": 2.88, "direct_absorption_at_589_nm_per_μm": 0, "efficiency_of_an_ideal_solar_cell_0.5_μm_thick_by_direct_absorption_percent": 15.3}, "structure": {"cell": {"a": 7.758, "c": 6.415}, "sites": [["Fr", "2d", "1/3", "2/3", 0.2568], ["Pu", "1a", 0, 0, 0], ["Br", "6i", 0.1678, 0.8322, 0.7537]], "relaxed_in": "r²SCAN+rVV10", "starting_structure": "a guess, made by putting other elements into another crystal's structure, with its cell estimated from like compounds, by learned potentials and a fit to DFT's volumes"}, "ground_state": {"method": "r²SCAN+rVV10", "program": "dft", "energy_above_hull_meV_per_atom": 6, "magnetic_order": "antiferromagnetic"}, "notes_on_the_results": {"notes": ["Every transition is moved up by 1.07 eV, which makes the least direct gap 2.17 eV, as in HSE06. That is also its band gap.", "The transition across r²SCAN+rVV10's least direct gap is forbidden or nearly so: its Kane energy 2|p|²/m is under 0.01 eV. No transition at that point up to 3.0 eV higher has a mean Kane energy of 1 eV.", "Some polarisation reaches 1 per μm at 2.17 eV, and at 2.51 eV all of them do, a spread of 0.34 eV. By axis, it is first reached at 2.48 eV across c and 2.17 eV along c. In between, the strongest absorption falls back to 0.48 per μm, at 2.38 eV.", "Up to 9 eV, the mean ε₂, smoothed by 0.1 eV, has 5 peaks, of which the lowest in energy and the most prominent are 1.1 at 2.9 eV, 1.5 at 4.9 eV, 2.3 at 6.2 eV and 2.6 at 7.7 eV.", "The mean index rises by 0.1366 from 656 to 486 nm, for an Abbe number of 7.6, which doesn't count, since the crystal absorbs at or near those wavelengths.", "Sunlight (AM1.5G) offers 11.2 mA/cm² above the band gap of 2.17 eV, of which a film 500 nm thick on a mirror, with no reflection at its front, absorbs 8.9. With only the radiative loss of a perfect absorber with that gap, a film's efficiency would be 15.3%.", "The order of its spins splits polarisations that the given structure makes alike, so the spread of the onsets is unsure, and the birefringence may owe something to that order.", "The remaining notes are on the crystal's structure and ground state.", "The crystal lies 6 meV per atom above another structure of this formula, one built by analogy with a form of Cs₂UBr₆, in space group Fm-3m.", "The ground state's moments on plutonium are the spins alone, without the orbital moments that spin–orbit coupling brings. The real moments on plutonium, and their order, may be quite different, or they may vanish."]}, "run_times": {"this_property": ["HSE06 single point with band energies, 2 runs (18 atoms, 8 k-points, bands at 3 k-points, spin-polarised): 15 to 22 min each on 32 vCPUs (Intel Xeon).", "PBEsol+U single point, 2 runs (18 atoms, 4 k-points, spin-polarised): 42 s to 4.5 min each on 4 vCPUs (Intel Xeon).", "PBEsol+U search for the lowest filling of the orbitals (18 atoms, 4 k-points, spin-polarised, light settings): 7.8 min on 4 vCPUs (Intel Xeon).", "r²SCAN+rVV10 single point with independent-particle optics, 2 runs (18 atoms, 72 k-points, spin-polarised): 3.0 min (1 k-point for the optics, 55 empty bands) and 39 min (137 empty bands, k·p interpolation between the k-points) on 16 vCPUs (Intel Xeon).", "Together these used 32 vCPU-hours."]}}